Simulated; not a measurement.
{"formula": "Ru2VGa", "space_group": "P4/mmm", "property": "plasma frequency and Fermi velocity", "method": {"name": "r²SCAN", "program": "The DFT code and BoltzTraP2 26.3.1", "known_error": "In our tests on 28 metals, its plasma frequencies missed the measured ones by 13% in the median and were mostly too high, most of all in the magnets Fe and FeSn, at 1.7 and 2.6 times the measured."}, "notes": ["BoltzTraP2 interpolated the bands from 354 irreducible k-points. The sums over the Fermi surface are at 300 K, without spin–orbit coupling. The plasma frequency is Drude's, unscreened. All electrons are taken to have one mean free path λ, which isn't calculated. Correlations that make electrons heavier are left out."], "values": {"plasma_frequency_eV": 4.08, "rms_fermi_velocity_1e5_m_per_s": 4.21, "resistivity_times_mean_free_path_1e-16_ohm_m2": 14.9, "lowest_plasma_frequency_eV": 2.53, "highest_plasma_frequency_eV": 4.66, "resistivity_times_mean_free_path_along_best_axis_1e-16_ohm_m2": 11.7, "resistivity_times_mean_free_path_along_worst_axis_1e-16_ohm_m2": 32.6}, "structure": {"cell": {"a": 2.999, "c": 5.949}, "sites": [["Ru", "2g", 0, 0, 0.2436], ["V", "1c", 0.5, 0.5, 0], ["Ga", "1d", 0.5, 0.5, 0.5]], "relaxed_in": "r²SCAN", "starting_structure": "a calculated one from the Open Quantum Materials Database"}, "ground_state": {"method": "r²SCAN", "program": "dft", "energy_above_hull_meV_per_atom": 65, "magnetic_order": "none"}, "notes_on_the_results": {"notes": ["The plasma frequency is 4.66 eV in the ab plane and 2.53 along c, with a root mean square of 4.08. On their own k-mesh, these sums have 0.48 states per eV and atom at the Fermi level.", "The resistivity times λ is 11.7 × 10⁻¹⁶ Ω m² in the ab plane and 32.6 along c, with a harmonic mean of 14.9.", "The remaining notes are on the crystal's structure and ground state.", "The crystal lies 65 meV per atom above another structure of this formula, one from the Materials Project in space group Fm-3m."]}, "run_times": {"this_property": ["r²SCAN single point with band energies, 3 runs (4 atoms, 810 k-points): from 6 s (bands at 135 k-points) to 21 s (bands at 320 k-points) on 4 vCPUs, summing to 34 s.", "BoltzTraP2, band interpolation and Boltzmann transport, 2 runs (4 atoms, 5 bands): 7 s (135 irreducible k-points) and 7 s (354 irreducible k-points) on 4 vCPUs (AMD EPYC).", "Together these used 3.2 vCPU-minutes."]}}